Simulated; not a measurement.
{"formula": "C6H8BaO10S2", "space_group": "P-1", "property": "electric field gradients and quadrupole couplings", "method": {"name": "r²SCAN+rVV10", "program": "dft", "known_error": "In our tests on 74 crystals, 83 quadrupole couplings of various elements lay typically 10% from the measured ones, and within 25% four times in five, though small ones can be far off."}, "notes": ["The gradients are for atoms at rest. Vzz is the tensor's principal value of largest size. A coupling is the size of eQVzz/h, for the isotope's tabulated quadrupole moment Q (Stone, IAEA, INDC(NDS)-0833, 2021). A site's number counts its element's sites in the structure's order.", "Our tests had no ²H. Where water or a CH₃, NH₃ or NH₄ group turns, a measured coupling is an average, and can be far smaller.", "The remaining notes are on the crystal's structure and ground state.", "The gap in r²SCAN+rVV10 is typically 20 to 30% too narrow, by our tests."], "caution": "Some of these results are doubtful; see the notes after them.", "structure": {"cell": {"a": 7.097, "b": 8.781, "c": 9.233, "alpha": 84.04, "beta": 87.76, "gamma": 85.09}, "sites": [["Ba", "2i", 0.2132, 0.2927, 0.0671], ["H", "2i", 0.1195, 0.0481, 0.4461], ["H", "2i", 0.0401, 0.9116, 0.1477], ["H", "2i", 0.1693, 0.0404, 0.8344], ["H", "2i", 0.1565, 0.2735, 0.4271], ["H", "2i", 0.1738, 0.4091, 0.6322], ["H", "2i", 0.2206, 0.0898, 0.5817], ["H", "2i", 0.348, 0.6686, 0.1085], ["H", "2i", 0.3967, 0.8512, 0.5532], ["C", "2i", 0.2251, 0.5005, 0.5567], ["C", "2i", 0.2339, 0.4859, 0.4082], ["C", "2i", 0.2786, 0.634, 0.607], ["C", "2i", 0.2891, 0.608, 0.3091], ["C", "2i", 0.3477, 0.7506, 0.5124], ["C", "2i", 0.3515, 0.7371, 0.3635], ["O", "2i", 0.0836, 0.1225, 0.8675], ["O", "2i", 0.1151, 0.1219, 0.5177], ["O", "2i", 0.124, 0.8061, 0.7986], ["O", "2i", 0.1471, 0.5317, 0.8617], ["O", "2i", 0.1878, 0.3602, 0.3509], ["O", "2i", 0.2588, 0.9978, 0.2143], ["O", "2i", 0.2774, 0.5905, 0.1661], ["O", "2i", 0.4309, 0.6701, 0.8534], ["O", "2i", 0.4284, 0.0392, 0.6851], ["O", "2i", 0.5026, 0.1788, 0.8887], ["S", "2i", 0.2456, 0.6632, 0.7929], ["S", "2i", 0.4272, 0.8907, 0.2432]], "relaxed_in": "r²SCAN+rVV10", "starting_structure": "a measured one from the Crystallography Open Database"}, "values": {"sites": {"Ba": {"Vzz_1e21_V_per_m2": -5.68, "asymmetry": 0.41, "isotope": "137Ba", "quadrupole_coupling_size_MHz": 32.4, "highest_NQR_line_MHz": 16.6}, "H1": {"Vzz_1e21_V_per_m2": 4.04, "asymmetry": 0.1, "isotope": "2H", "quadrupole_coupling_size_MHz": 0.279, "highest_NQR_line_MHz": 0.217}, "H2": {"Vzz_1e21_V_per_m2": 3.89, "asymmetry": 0.13, "isotope": "2H", "quadrupole_coupling_size_MHz": 0.269, "highest_NQR_line_MHz": 0.211}, "H3": {"Vzz_1e21_V_per_m2": 4.05, "asymmetry": 0.12, "isotope": "2H", "quadrupole_coupling_size_MHz": 0.28, "highest_NQR_line_MHz": 0.218}, "H4": {"Vzz_1e21_V_per_m2": 2.19, "asymmetry": 0.23, "isotope": "2H", "quadrupole_coupling_size_MHz": 0.151, "highest_NQR_line_MHz": 0.122}, "H5": {"Vzz_1e21_V_per_m2": 2.81, "asymmetry": 0.07, "isotope": "2H", "quadrupole_coupling_size_MHz": 0.194, "highest_NQR_line_MHz": 0.149}, "H6": {"Vzz_1e21_V_per_m2": 3.59, "asymmetry": 0.12, "isotope": "2H", "quadrupole_coupling_size_MHz": 0.248, "highest_NQR_line_MHz": 0.194}, "H7": {"Vzz_1e21_V_per_m2": 3.29, "asymmetry": 0.14, "isotope": "2H", "quadrupole_coupling_size_MHz": 0.227, "highest_NQR_line_MHz": 0.178}, "H8": {"Vzz_1e21_V_per_m2": 2.75, "asymmetry": 0.07, "isotope": "2H", "quadrupole_coupling_size_MHz": 0.19, "highest_NQR_line_MHz": 0.146}, "C1": {"Vzz_1e21_V_per_m2": 2.15, "asymmetry": 0.18}, "C2": {"Vzz_1e21_V_per_m2": -2.88, "asymmetry": 0.32}, "C3": {"Vzz_1e21_V_per_m2": -1.8, "asymmetry": 0.11}, "C4": {"Vzz_1e21_V_per_m2": -2.83, "asymmetry": 0.36}, "C5": {"Vzz_1e21_V_per_m2": 2.41, "asymmetry": 0.43}, "C6": {"Vzz_1e21_V_per_m2": -1.4, "asymmetry": 0.53}, "O1": {"Vzz_1e21_V_per_m2": -14.8, "asymmetry": 0.76, "Vzz_axis": "at 89° to the line to its nearest atom, an H", "isotope": "17O", "quadrupole_coupling_size_MHz": 9.18, "highest_NQR_line_MHz": 2.52}, "O2": {"Vzz_1e21_V_per_m2": -13.5, "asymmetry": 0.86, "Vzz_axis": "at 86° to the line to its nearest atom, an H", "isotope": "17O", "quadrupole_coupling_size_MHz": 8.37, "highest_NQR_line_MHz": 2.27}, "O3": {"Vzz_1e21_V_per_m2": 12.2, "asymmetry": 0.09, "Vzz_axis": "towards a neighbouring S", "isotope": "17O", "quadrupole_coupling_size_MHz": 7.55, "highest_NQR_line_MHz": 2.26}, "O4": {"Vzz_1e21_V_per_m2": 12.4, "asymmetry": 0.1, "Vzz_axis": "towards a neighbouring S", "isotope": "17O", "quadrupole_coupling_size_MHz": 7.69, "highest_NQR_line_MHz": 2.3}, "O5": {"Vzz_1e21_V_per_m2": 14.8, "asymmetry": 0.57, "Vzz_axis": "at 48° to the line to its nearest atom, an H", "isotope": "17O", "quadrupole_coupling_size_MHz": 9.18, "highest_NQR_line_MHz": 2.61}, "O6": {"Vzz_1e21_V_per_m2": 12.3, "asymmetry": 0.12, "Vzz_axis": "towards a neighbouring S", "isotope": "17O", "quadrupole_coupling_size_MHz": 7.61, "highest_NQR_line_MHz": 2.28}, "O7": {"Vzz_1e21_V_per_m2": 14.9, "asymmetry": 0.76, "Vzz_axis": "at 48° to the line to its nearest atom, an H", "isotope": "17O", "quadrupole_coupling_size_MHz": 9.24, "highest_NQR_line_MHz": 2.54}, "O8": {"Vzz_1e21_V_per_m2": 12.3, "asymmetry": 0.12, "Vzz_axis": "towards a neighbouring S", "isotope": "17O", "quadrupole_coupling_size_MHz": 7.62, "highest_NQR_line_MHz": 2.28}, "O9": {"Vzz_1e21_V_per_m2": 12.3, "asymmetry": 0.14, "Vzz_axis": "towards a neighbouring S", "isotope": "17O", "quadrupole_coupling_size_MHz": 7.64, "highest_NQR_line_MHz": 2.28}, "O10": {"Vzz_1e21_V_per_m2": 12.4, "asymmetry": 0.17, "Vzz_axis": "towards a neighbouring S", "isotope": "17O", "quadrupole_coupling_size_MHz": 7.67, "highest_NQR_line_MHz": 2.29}, "S1": {"Vzz_1e21_V_per_m2": -1.78, "asymmetry": 0.8, "isotope": "33S", "quadrupole_coupling_size_MHz": 2.98, "highest_NQR_line_MHz": 1.64}, "S2": {"Vzz_1e21_V_per_m2": -0.98, "asymmetry": 0.96, "isotope": "33S", "quadrupole_coupling_size_MHz": 1.65, "highest_NQR_line_MHz": 0.943}}}, "ground_state": {"method": "r²SCAN+rVV10", "program": "dft", "energy_above_hull_meV_per_atom": 148, "magnetic_order": "none"}, "notes_on_the_results": {"notes": ["By Löwdin's projections, O1's p orbital along the axis of Vzz holds 1.94 electrons, and the two across it 1.56 each on average; O5's p orbital along the axis of Vzz holds 1.35 electrons, and the two across it 1.75 each on average; O7's p orbital along the axis of Vzz holds 1.34 electrons, and the two across it 1.75 each on average. These counts move charge from anions to cations, so they compare only between sites with like neighbours, and to about 0.03 electron. In our tests such counts followed large changes of a gradient, but not always those of about 10%.", "Where the asymmetry is near 1, Vzz's sign and axis say little.", "The remaining notes are on the crystal's structure and ground state.", "The crystal's relaxation moved far from the starting structure."]}, "run_times": {"this_property": ["r²SCAN+rVV10 single point with electric field gradients (54 atoms, 72 k-points): 34 s on 16 vCPUs (AMD EPYC).", "r²SCAN+rVV10 single point (54 atoms, 72 k-points): 42 s on 16 vCPUs (AMD EPYC).", "Together these used 20 vCPU-minutes."]}}